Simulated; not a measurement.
{"formula": "Ba3Rh7B2", "space_group": "R-3m", "property": "plasma frequency and Fermi velocity", "method": {"name": "r²SCAN", "program": "The DFT code and BoltzTraP2 26.3.1", "known_error": "In our tests on 28 metals, its plasma frequencies missed the measured ones by 13% in the median and were mostly too high, most of all in the magnets Fe and FeSn, at 1.7 and 2.6 times the measured."}, "notes": ["BoltzTraP2 interpolated the bands from 1887 irreducible k-points. The sums over the Fermi surface are at 300 K, without spin–orbit coupling. The plasma frequency is Drude's, unscreened. All electrons are taken to have one mean free path λ, which isn't calculated. Correlations that make electrons heavier are left out."], "values": {"plasma_frequency_eV": 3.4, "rms_fermi_velocity_1e5_m_per_s": 4.01, "resistivity_times_mean_free_path_1e-16_ohm_m2": 17.7, "lowest_plasma_frequency_eV": 2.86, "highest_plasma_frequency_eV": 4.27, "resistivity_times_mean_free_path_along_best_axis_1e-16_ohm_m2": 11.1, "resistivity_times_mean_free_path_along_worst_axis_1e-16_ohm_m2": 25.2}, "structure": {"cell": {"a": 5.632, "c": 22.891}, "sites": [["Ba", "3a", 0, 0, 0], ["Ba", "6c", 0, 0, 0.1446], ["Rh", "3b", 0, 0, 0.5], ["Rh", "18h", 0.1603, 0.8397, 0.3966], ["B", "6c", 0, 0, 0.3304]], "relaxed_in": "r²SCAN", "starting_structure": "a calculated one from the Open Quantum Materials Database"}, "ground_state": {"method": "r²SCAN", "program": "dft", "energy_above_hull_meV_per_atom": 0, "magnetic_order": "none"}, "notes_on_the_results": {"notes": ["The plasma frequency is 2.86 eV in the ab plane and 4.27 along c, with a root mean square of 3.40. On their own k-mesh, these sums have 0.48 states per eV and atom at the Fermi level.", "The resistivity times λ is 25.2 × 10⁻¹⁶ Ω m² in the ab plane and 11.1 along c, with a harmonic mean of 17.7."]}, "run_times": {"this_property": ["r²SCAN single point with band energies (12 atoms, 196 k-points, bands at 40 k-points): 14 s on 4 vCPUs (AMD EPYC).", "r²SCAN single point with band energies, 7 runs (12 atoms, 196 k-points): from 13 s (bands at 132 k-points) to 30 s (bands at 943 k-points) on 16 vCPUs (AMD EPYC), summing to 2.9 min.", "BoltzTraP2, band interpolation and Boltzmann transport, 4 runs (12 atoms, 10 bands): from 5 s (40 irreducible k-points) to 32 s (1,887 irreducible k-points) on 4 vCPUs (AMD EPYC), summing to 53 s.", "Together these used 50 vCPU-minutes."]}}